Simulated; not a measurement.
{"material": "a (111) superlattice of rock-salt MgO and ZnO, with 3 and 1 planes of cations in turn, stress-free", "wanted": "its permittivity, soft modes and gap, as a capacitor's dielectric", "series": ["a (111) superlattice of rock-salt MgO and another oxide, with 3 and 1 planes of cations in turn, stress-free: that oxide changes", "a (hkl) superlattice of rock-salt MgO and ZnO, with 3 and 1 planes of cations in turn, stress-free: the layers' plane changes", "a (111) superlattice of rock-salt MgO and ZnO, stress-free: the number of planes of each changes"], "method": "Plane-wave PAW DFT in VASP 6.6.1 (a patched build, r10), at 0 K and without spin, in a neutral periodic cell, Mg₁₂Zn₄O₁₆. It has a cutoff of 600 eV, mostly the GW potentials, a correction for Pulay stress, and 16 k-points, moved a quarter of a step off Γ. The learned potential PET-MAD searched for distortions from 34 shaken starts, and PBEsol relaxed its lowest minimum. Each functional relaxed the atoms and the lattice itself, and went on downhill wherever a vibration at Γ was unstable, alone or with a strain, whose stiffness was taken from the learned potential. So only distortions with this cell's period were tried. Force constants are by central differences: along all 93 directions in PBEsol, and along the soft and polar ones (7 in r²SCAN+rVV10 and 7 in the LDA) in the others, with PBEsol's between the rest. Optical permittivities and Born charges are by perturbation theory, which VASP doesn't have for meta-GGAs. So each permittivity that is labelled r²SCAN+rVV10 has that functional's structure and forces, but PBEsol's optical part and Born charges on that structure. For fields of 1 MV/cm, the atoms are relaxed at fixed strain under the field's forces on their zero-field Born charges, with the symmetry that the field leaves. Gaps are on a finer mesh through Γ. A hybrid's is for the r²SCAN+rVV10 structure, as PBEsol's gap there plus the hybrid's change from it on a coarse mesh. The dielectric-dependent hybrid is PBE0 with its share of exact exchange set to 1 over PBEsol's mean optical permittivity there. In r²SCAN+rVV10 the force on an atom of Zn has a numerical ripple as it crosses the real-space grid. That was measured by sliding the whole crystal rigidly, at one k-point, and taken off the force constants, though some of it remains in the structure and in the values in a field. ", "definitions": "Permittivities are relative and at fixed strain, for one domain with classical ions at 0 K, and have no part from moving walls, hopping defects or carriers. a, b and c are the conventional axes of the ideal rock-salt structure, as this cell deforms them. Where it shears them, values along a, b and c are along the three perpendicular directions that lie nearest to them. A mean is a third of the trace. A numerical range is for every force constant being 0.1 eV/Å² stiffer or softer, and a permittivity is given as over a value where a direction that carries a dipole is too flat to resolve. The permittivity between two fields is the change in electric displacement over the change in field, each applied to the relaxed cell. An axis's soft mode is the lowest transverse vibration that gives at least a tenth of the ions' permittivity along it, or else the one that gives most. Where several give about a tenth, a slight change in the forces can change which that is. A negative frequency is an imaginary one. A polar distortion is one that allows a polarisation which the ions on their ideal sites wouldn't, and may be only a dopant's off-centring. Shifts are from the nearest ideal sites, less the anions' mean shift. Their polarisation has no part from the electrons, and includes that of the atoms that move around a dopant or vacancy, which isn't ferroelectricity. Space groups hold within 0.012 Å, and coordinations are Hoppe's effective ones. A cell's framework is the bonds of the cations on Mg's sites, up to 1.3 times each one's mean length. The cell counts as its phase while it keeps most of the ideal framework's bonds, gains few others, and keeps roughly its shape, so it may be tilted, distorted, or rebuilt around a dopant.", "known_errors": ["Against measurements, where the first method is judged by marks that were set beforehand. In these checks alone, a cell with any polar distortion counts as having a 1/ε of 0, since none of the measured crystals is ferroelectric.", "1/ε of rock-salt oxides at room temperature, in r²SCAN+rVV10, PBEsol and the LDA: 4 values are off by a mean 20%, 32% and 29%, or with signs −18%, −32% and −27% (mark 20%). That passes.", "1/ε between undoped oxides or their axes, in r²SCAN+rVV10, PBEsol and the LDA: 20 changes are off by 23%, 24% and 26% of their mean size (mark 50%); the sign is right in 20, 20 and 20 of 20 (mark 80%). That passes. Scored again afterwards, with each polar cell's own permittivity: 20 changes are off by 24%, 26% and 26% of their mean size; the sign is right in 20, 19 and 20 of 20.", "The permittivity in a field has no check against measurements for such oxides.", "Undoped oxides' soft modes at room temperature, in r²SCAN+rVV10, PBEsol and the LDA: 11 values are off by a mean 17%, 27% and 15%, or with signs −14%, −27% and −9% (mark 15%). That misses.", "Undoped oxides' lattice constants at room temperature, in r²SCAN+rVV10, PBEsol and the LDA: 12 values are off by a mean 0.2%, 0.3% and 1.2%, or with signs −0.2%, −0.3% and −1.2% (mark 0.5%). That passes.", "Undoped oxides' optical permittivity, which for the first method is PBEsol's on its structure, in r²SCAN+rVV10, PBEsol and the LDA: 7 values are off by a mean 15%, 16% and 15%, or with signs 15%, 16% and 15% (mark 10%). That misses.", "Undoped oxides' gaps, mostly optical ones, in HSE06, the dielectric-dependent hybrid, r²SCAN+rVV10, PBEsol and the LDA: 18 values are off by a mean 8%, 6%, 29%, 42% and 40%, or with signs −2.6%, 3.0%, −29%, −42% and −40% (mark 10%); 11 changes are off by 38%, 20%, 38%, 48% and 43% of their mean size (mark 50%); the sign is right in 10, 11, 10, 9 and 10 of 11 (mark 80%). That passes.", "No superlattice has a check against measurements.", "Measured films of about Mg₁₃Be₃O₁₆ have a permittivity of 18 (Lee and others), nearly twice MgO's, which this method misses: r²SCAN+rVV10 gives about 9.6, against MgO's 9.5.", "A finer k-mesh moved a soft mode's force constant by up to 0.1 eV/Å² in rutile, anatase and SrTiO₃, which is about 3% of a permittivity of 100, and 30% of one of 1,000. Equivalent axes can differ by as much. Four cases were repeated whole on finer meshes, which moved their gaps by under 1%.", "In the first 63 repeats in Quantum ESPRESSO, with other potentials, PBEsol's 1/ε differed by a median 3%. Soft crystals differed more: KTaO₃'s permittivity was about 330 here and 2,500 there, and BaO's 109 and 75.", "The learned potential slightly favours polar forms. Of the first 135 cells that were searched again from another seed, two ended lower, by 1 and 4 meV per formula unit. "], "static_permittivity_normal_to_the_layers": {"r²SCAN+rVV10": 11.1, "PBEsol": 12.0, "LDA": 11.2}, "static_permittivity_along_a_b_c": {"r²SCAN+rVV10": [12.0, 12.0, 12.0], "PBEsol": [13.1, 13.1, 13.1], "LDA": [12.1, 12.1, 12.1]}, "mean_static_permittivity": {"r²SCAN+rVV10": 12.0, "PBEsol": 13.1, "LDA": 12.1}, "principal_static_permittivities": {"r²SCAN+rVV10": [11.1, 12.4, 12.4], "PBEsol": [12.0, 13.6, 13.6], "LDA": [11.2, 12.6, 12.6]}, "optical_permittivity_along_a_b_c": {"PBEsol on the r²SCAN+rVV10 structure": [3.56, 3.56, 3.56], "PBEsol": [3.58, 3.58, 3.58], "LDA": [3.49, 3.49, 3.49]}, "normal to the layers": {"static_permittivity's_numerical_range": {"r²SCAN+rVV10": [11.0, 11.2], "PBEsol": [11.9, 12.1], "LDA": [11.1, 11.2]}, "permittivity_between_fields_of_±1_MV_per_cm": {"r²SCAN+rVV10": 11.1, "PBEsol": 12.0, "LDA": 11.2}, "polarisation_gained_in_each_field_uC_per_cm2": {"r²SCAN+rVV10": [0.89, 0.89], "PBEsol": [0.97, 0.97], "LDA": [0.9, 0.9]}, "energy_stored_in_each_field_J_per_cm3": {"r²SCAN+rVV10": [0.45, 0.45], "PBEsol": [0.49, 0.49], "LDA": [0.45, 0.45]}}, "soft_mode_along_a_b_c_per_cm": {"r²SCAN+rVV10": [130, 130, 130], "PBEsol": [123, 123, 123], "LDA": [128, 128, 128]}, "its_share_of_the_ions'_permittivity": {"r²SCAN+rVV10": [0.11, 0.11, 0.11], "PBEsol": [0.12, 0.12, 0.12], "LDA": [0.12, 0.12, 0.12]}, "the_cell's_lowest_and_highest_optical_vibration_per_cm": {"PBEsol": [123, 648]}, "gap_eV": {"r²SCAN+rVV10": 4.15, "PBEsol": 3.28, "LDA": 3.59, "HSE06": 5.29, "dielectric-dependent hybrid": 6.36}, "dielectric-dependent_hybrid's_share_of_exact_exchange": 0.281, "space_group": {"r²SCAN+rVV10": "R-3m", "PBEsol": "R-3m", "LDA": "R-3m"}, "a_b_c_A": {"r²SCAN+rVV10": [4.206, 4.206, 4.206], "PBEsol": [4.225, 4.225, 4.225], "LDA": [4.176, 4.176, 4.176]}, "angles_deg": {"r²SCAN+rVV10": [90.1, 90.1, 90.1], "PBEsol": [90.1, 90.1, 90.1], "LDA": [90.1, 90.1, 90.1]}, "volume_per_formula_unit_A3": {"r²SCAN+rVV10": 18.6, "PBEsol": 18.86, "LDA": 18.21}, "mean_polar_shift_of_Mg_along_a_b_c_A": {"r²SCAN+rVV10": [0.0, 0.0, 0.0], "PBEsol": [0.0, 0.0, 0.0], "LDA": [0.0, 0.0, 0.0]}, "what_explains_them_in_r²SCAN+rVV10": {"by_element": {"Mg": {"mean_bond_A": 2.094, "shortest_bond_A": 2.084, "coordination": 6.0, "largest_shift_A": 0.01, "mean_PBEsol_born_charge_along_a_b_c_e": [2.03, 2.03, 2.03]}, "Zn": {"mean_bond_A": 2.129, "shortest_bond_A": 2.129, "coordination": 6.0, "largest_shift_A": 0.0, "mean_PBEsol_born_charge_along_a_b_c_e": [2.14, 2.14, 2.14]}, "O": {"largest_shift_A": 0.04, "mean_PBEsol_born_charge_along_a_b_c_e": [-2.06, -2.06, -2.06]}}, "framework's_bonds": {"ideal": 96, "lost": 0, "new": 0}, "valence_edge": {"over_the_mean_potential_at_the_oxygen_cores_eV": 121.86, "elements'_shares": {"O": 0.8, "Zn": 0.19}}, "conduction_edge": {"over_the_mean_potential_at_the_oxygen_cores_eV": 126.0, "elements'_shares": {"O": 0.49, "Zn": 0.32, "Mg": 0.19}}}, "changes": {"from": "rock-salt MgO, stress-free", "1000 over the mean static permittivity": {"r²SCAN+rVV10": -22.2, "PBEsol": -22.7, "LDA": -24.0, "methods_agree_on_the_sign": "yes"}, "the gap, in eV": {"r²SCAN+rVV10": -1.6, "PBEsol": -1.37, "LDA": -1.45, "HSE06": -1.37, "dielectric-dependent hybrid": -1.75, "methods_agree_on_the_sign": "yes"}}, "r²SCAN+rVV10_structure": {"cell_A": [[4.208, 0.0, -4.208], [4.208, -4.208, 0.0], [-8.407, -4.199, -4.199]], "fractional_positions": {"Mg": "0.2500 0.7500 0.7500; 0.7500 0.2500 0.7500; 0.2500 0.2500 0.7500; 0.0004 0.0004 0.5012; 0.0004 0.5004 0.5012; 0.5004 0.0004 0.5012; 0.7500 0.7500 0.7500; 0.5004 0.5004 0.5012; 0.9996 0.4996 0.9988; 0.4996 0.9996 0.9988; 0.9996 0.9996 0.9988; 0.4996 0.4996 0.9988", "Zn": "0.2500 0.2500 0.2500; 0.2500 0.7500 0.2500; 0.7500 0.2500 0.2500; 0.7500 0.7500 0.2500", "O": "0.1248 0.1248 0.8743; 0.6248 0.6248 0.8743; 0.1248 0.6248 0.8743; 0.6248 0.1248 0.8743; 0.1265 0.1265 0.3796; 0.3752 0.3752 0.6257; 0.8752 0.8752 0.6257; 0.3752 0.8752 0.6257; 0.8752 0.3752 0.6257; 0.3735 0.3735 0.1204; 0.6265 0.6265 0.3796; 0.6265 0.1265 0.3796; 0.1265 0.6265 0.3796; 0.8735 0.8735 0.1204; 0.8735 0.3735 0.1204; 0.3735 0.8735 0.1204"}}, "run_times": ["a search with the learned potential PET-MAD, 3 runs (8 to 32 atoms): 26 to 58 s each on 16 vCPUs (AMD EPYC).", "PBEsol relaxation in VASP, 2 runs (32 atoms): 111 to 398 s each on 32 vCPUs (AMD EPYC).", "PBEsol forces on displaced atoms in VASP (32 atoms): 559 s on 32 vCPUs (Intel Xeon).", "r²SCAN+rVV10 relaxation in VASP (32 atoms): 965 s on 32 vCPUs (AMD EPYC).", "PBEsol permittivity and Born charges by perturbation theory in VASP, 2 runs (32 atoms): 351 to 442 s each on 32 vCPUs (AMD EPYC).", "r²SCAN+rVV10 forces on displaced atoms in VASP, 2 runs (32 atoms): 651 to 872 s each on 32 vCPUs (AMD EPYC).", "r²SCAN+rVV10 forces on a crystal that slides across the grid in VASP (32 atoms): 258 s on 16 vCPUs (Intel Xeon).", "r²SCAN+rVV10 relaxation under constant forces in VASP (32 atoms): 821 s on 32 vCPUs (Intel Xeon).", "r²SCAN+rVV10 levels on a fine mesh in VASP (32 atoms): 172 s on 32 vCPUs (Intel Xeon).", "PBEsol relaxation under constant forces in VASP (32 atoms): 151 s on 32 vCPUs (AMD EPYC).", "PBEsol levels on a fine mesh in VASP, 2 runs (32 atoms): 104 to 110 s each on 32 vCPUs (AMD EPYC, Intel Xeon).", "LDA relaxation in VASP (32 atoms): 193 s on 32 vCPUs (AMD EPYC).", "LDA forces on displaced atoms in VASP (32 atoms): 271 s on 32 vCPUs (Intel Xeon).", "LDA permittivity and Born charges by perturbation theory in VASP (32 atoms): 518 s on 32 vCPUs (Intel Xeon).", "LDA relaxation under constant forces in VASP (32 atoms): 118 s on 32 vCPUs (AMD EPYC).", "LDA levels on a fine mesh in VASP (32 atoms): 96 s on 32 vCPUs (AMD EPYC).", "HSE06 single point in VASP, 3 runs (8 to 32 atoms): 93 to 452 s each on 32 vCPUs (AMD EPYC, Intel Xeon).", "dielectric-dependent hybrid single point in VASP (32 atoms): 383 s on 32 vCPUs (Intel Xeon).", "PBEsol relaxation in VASP, 4 runs (8 to 16 atoms): 9 to 29 s each on 16 vCPUs (AMD EPYC, Intel Xeon).", "PBEsol forces on displaced atoms in VASP (16 atoms): 86 s on 16 vCPUs (AMD EPYC).", "r²SCAN+rVV10 relaxation in VASP, 2 runs (8 to 16 atoms): 81 to 439 s each on 16 vCPUs (AMD EPYC, Intel Xeon).", "PBEsol permittivity and Born charges by perturbation theory in VASP (16 atoms): 111 s on 16 vCPUs (Intel Xeon).", "r²SCAN+rVV10 forces on displaced atoms in VASP (16 atoms): 383 s on 16 vCPUs (AMD EPYC).", "LDA relaxation in VASP, 2 runs (8 to 16 atoms): 22 to 36 s each on 16 vCPUs (AMD EPYC, Intel Xeon).", "LDA forces on displaced atoms in VASP (16 atoms): 42 s on 16 vCPUs (AMD EPYC).", "PBEsol levels on a fine mesh in VASP, 2 runs (8 to 16 atoms): 38 to 85 s each on 16 vCPUs (AMD EPYC, Intel Xeon)."]}